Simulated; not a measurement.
{"material": "amorphous SiO₂/largely crystalline HfO₂ with an oxide layer of Lu", "family": "dipole layers between amorphous silica and largely crystalline hafnia", "design": {"dopant": "Lu", "codopant": null, "share": 50}, "added_cations_1e14_per_cm2": {"Lu": 7.26}, "method": "Learned potentials made this structure. NEP89 quenched the two films, and PET-MAD relaxed them, and then, with every mass set to 25 u, melted the middle of the stack at 5000 K, held it at 3200 K for 4.5 ps, cooled it to 1400 K in 9 ps and then to 100 K, and relaxed it. r²SCAN at 500 eV (PAW, Γ point, dipole correction) then relaxed it for up to 12 steps, towards 0.12 eV/Å. Atoms tagged 0 stayed where the potentials put them, and those tagged 2 moved as one body. The undoped stacks' and crystalline oxides' values were calculated beforehand in the DFT code, with the same PAW files. A threshold shift is the vacuum step of a blank, which is the same stack with a layer of HfO₂, less this stack's.", "check_against_measurements": "This method missed its check: for six elements, differences between mean shifts were 0.32 V off, where 0.25 was allowed and predicting no change gives 0.44. That supports a large change's direction, and not its size. The other quantities are unchecked. No measured shift was compared for Lu.", "limits": "There is no silicon channel, gate metal or fixed charge, and the layer was put at the interface by hand. The potentials have no explicit long-range electrostatics. PET-MAD's energies favour large dipoles more than r²SCAN's do, so it probably exaggerates differences between layers. The slab's free faces can set its gap. The melt's height is fixed by an assumed volume for each oxide, which the added thickness mostly repeats.", "note": "This is one small glass. Its step scatters from glass to glass by 0.6 to 1.2 V, depending on the layer, so only the mean of many is a prediction. A state's shares are as the DFT code divides it among the atoms, and another division would give other shares.", "zero_of_the_shifts": "The blank only adds HfO₂ to HfO₂, which should shift nothing, yet its vacuum step lies 0.26 ± 0.05 V from that of the stack with no layer, for an unknown cause. So the zero of these shifts is unsure by about that much, and those from the blank were mostly more negative than the measured ones. This layer's mean shift is negative from the blank and positive from the stack with no layer, so the calculation doesn't show which way it moves a threshold.", "threshold_shift_of_all_cells_V": {"mean": -0.252, "standard_error": 0.076, "cells": 128, "mean_from_the_stack_with_no_layer": 0.013}, "r2SCAN": {"vacuum_step_hafnia_less_silica_eV": -3.18, "slab_gap_eV": 3.335, "highest_filled_state_shares": {"Si": 0.03, "O": 0.88, "Hf": 0.0, "Lu": 0.09}, "lowest_empty_state_shares": {"Si": 0.0, "O": 0.42, "Hf": 0.57, "Lu": 0.01}, "threshold_shift_V": 1.486, "largest_force_left_eV_per_angstrom": 0.06, "dopants": {"Lu": {"effective_coordination_number": 5.15, "oxygen_bond_angstrom": 2.216, "share_of_its_oxygens_on_Si": 0.56, "share_of_its_oxygens_on_Hf": 0.56}}, "Si_O_Si_bridges": 38, "oxygens_on_one_Si": 20, "O_O_bonds": 0}, "structure_from_the_learned_potentials": {"cell_angstrom": [10.5, 10.5, 29.0], "elements": "Si O O O O O Si O O O O O Si Si O Si O O O Si O O O Si O Si Si Si O O Si Si O Si Si Si O O O Si Si O Si O O Si O O O O O Si O Si O O O O Si O Si O Si O O O O O O O O O O O O O O O Hf Hf O O O O O Hf Hf Hf Hf O O O O O O O Hf O Hf Hf O Hf O Hf Hf O O O O O Hf O O O O O O Hf O O O Hf O O Hf Hf O Hf O O Hf O Hf Hf O Hf O O O O O O Hf Hf O Lu O Lu O Lu O O O Lu O O Lu Lu Lu Lu O O O O", "tags": "11011111001111111000010010000111011000100000100000101010101000101110011111122212122121211121221121222221222111211212211212111112221221221112221111111111111111111111", "positions_angstrom": [[7.216, 1.674, 14.122], [8.568, 1.935, 13.26], [5.498, 1.942, 7.68], [6.202, 6.763, 11.13], [7.722, 1.416, 15.658], [3.891, 7.687, 9.938], [2.603, 6.78, 9.349], [2.573, 5.345, 16.347], [8.62, 5.064, 6.58], [3.021, 6.167, 7.886], [8.17, 9.543, 12.296], [5.946, 2.709, 14.439], [4.783, 7.608, 11.317], [4.469, 2.855, 13.677], [1.647, 6.335, 14.005], [9.299, 8.366, 11.871], [3.083, 7.929, 15.533], [2.45, 4.68, 5.677], [6.457, 4.384, 7.909], [3.416, 8.642, 6.141], [3.221, 0.674, 7.32], [7.969, 5.948, 9.215], [1.993, 8.897, 6.937], [6.089, 3.212, 6.858], [9.206, 7.12, 12.873], [8.752, 9.887, 7.202], [2.376, 6.126, 6.372], [6.188, 8.374, 7.692], [5.011, 3.895, 5.854], [3.754, 1.567, 9.794], [3.305, 1.679, 11.379], [6.667, 9.419, 12.957], [9.232, 0.253, 5.903], [7.35, 7.204, 10.032], [7.933, 8.267, 15.358], [0.744, 7.982, 7.464], [3.233, 3.182, 7.673], [9.786, 8.64, 7.375], [1.222, 7.634, 8.999], [7.53, 5.58, 7.696], [8.826, 3.444, 6.481], [0.48, 1.343, 7.52], [0.002, 1.269, 5.961], [3.533, 9.895, 5.111], [2.327, 5.643, 10.403], [3.462, 3.5, 6.073], [7.404, 2.807, 6.01], [4.726, 8.61, 7.074], [8.807, 0.345, 8.522], [3.287, 2.171, 5.167], [4.564, 9.912, 14.99], [3.953, 1.818, 8.222], [2.88, 0.291, 12.091], [2.821, 0.724, 5.714], [1.509, 10.294, 14.814], [9.991, 2.781, 5.554], [3.929, 4.334, 13.676], [9.069, 2.975, 8.023], [2.137, 6.653, 15.528], [6.768, 6.92, 7.274], [9.789, 1.638, 8.58], [0.836, 6.633, 6.533], [1.837, 1.42, 14.758], [7.237, 9.408, 7.028], [6.452, 0.407, 13.481], [10.2, 1.907, 10.092], [9.242, 9.305, 15.157], [3.229, 7.18, 5.46], [1.272, 0.677, 5.2], [8.739, 7.911, 10.452], [3.353, 1.938, 14.548], [6.47, 8.378, 9.28], [0.658, 6.028, 18.849], [6.099, 8.667, 19.965], [9.051, 2.173, 20.158], [10.124, 5.362, 23.84], [2.067, 5.368, 23.879], [7.635, 3.62, 22.071], [0.345, 3.426, 19.874], [0.919, 0.112, 23.46], [8.934, 8.804, 20.268], [10.161, 3.612, 21.883], [2.068, 8.861, 23.879], [3.545, 5.482, 20.278], [4.868, 5.374, 23.821], [9.648, 0.286, 19.515], [3.499, 8.866, 22.345], [9.789, 5.874, 17.253], [2.414, 3.602, 17.156], [8.024, 5.954, 18.174], [4.87, 1.873, 23.823], [10.007, 0.522, 17.559], [10.161, 7.114, 21.883], [4.91, 7.118, 21.863], [3.744, 1.61, 20.203], [4.634, 2.233, 12.19], [8.752, 5.37, 22.367], [3.485, 8.877, 20.197], [8.751, 1.87, 22.367], [0.919, 7.114, 23.462], [7.637, 7.122, 22.072], [6.16, 0.122, 23.455], [4.868, 8.871, 23.819], [2.522, 0.043, 19.43], [0.92, 3.613, 23.462], [2.381, 0.114, 22.061], [4.909, 3.617, 21.866], [4.321, 3.187, 17.557], [6.98, 8.742, 16.589], [2.548, 9.906, 17.525], [6.161, 3.621, 23.454], [7.641, 0.132, 18.955], [5.027, 0.172, 18.078], [7.308, 5.371, 23.884], [5.865, 5.169, 19.54], [2.383, 3.617, 22.064], [10.124, 8.87, 23.839], [4.353, 9.15, 16.731], [9.083, 5.04, 20.317], [2.07, 1.863, 23.879], [2.292, 3.636, 19.112], [6.161, 7.121, 23.451], [6.151, 2.446, 19.447], [3.744, 7.216, 12.49], [4.693, 7.105, 19.735], [4.384, 3.617, 19.664], [9.712, 7.997, 17.985], [3.5, 1.866, 22.347], [7.311, 1.873, 23.889], [7.633, 0.123, 22.073], [10.136, 5.918, 14.101], [7.308, 8.873, 23.885], [3.499, 5.369, 22.347], [5.903, 0.209, 19.871], [2.38, 7.117, 22.06], [8.751, 8.872, 22.366], [10.374, 3.776, 17.98], [0.979, 1.464, 19.72], [4.781, 7.5, 17.844], [4.908, 0.12, 21.866], [10.128, 1.863, 23.836], [10.159, 0.11, 21.88], [0.072, 7.578, 19.847], [7.591, 4.191, 19.269], [0.197, 4.708, 12.647], [0.492, 9.33, 16.657], [0.875, 9.37, 19.591], [9.893, 0.046, 13.544], [0.134, 9.208, 12.135], [7.576, 8.147, 18.496], [7.779, 3.257, 17.517], [1.4, 2.15, 16.182], [9.908, 4.548, 15.601], [0.08, 2.789, 11.891], [0.646, 1.84, 13.742], [8.624, 6.795, 15.549], [2.486, 5.133, 12.364], [6.159, 1.95, 17.145], [3.302, 9.233, 13.475], [9.511, 2.498, 16.454], [0.656, 7.096, 16.086], [6.894, 8.296, 14.092], [2.186, 2.872, 11.598], [5.374, 9.053, 12.014]]}, "structure_after_r2SCAN": {"cell_angstrom": [10.5, 10.5, 29.0], "elements": "Si O O O O O Si O O O O O Si Si O Si O O O Si O O O Si O Si Si Si O O Si Si O Si Si Si O O O Si Si O Si O O Si O O O O O Si O Si O O O O Si O Si O Si O O O O O O O O O O O O O O O Hf Hf O O O O O Hf Hf Hf Hf O O O O O O O Hf O Hf Hf O Hf O Hf Hf O O O O O Hf O O O O O O Hf O O O Hf O O Hf Hf O Hf O O Hf O Hf Hf O Hf O O O O O O Hf Hf O Lu O Lu O Lu O O O Lu O O Lu Lu Lu Lu O O O O", "tags": "11011111001111111000010010000111011000100000100000101010101000101110011111122212122121211121221121222221222111211212211212111112221221221112221111111111111111111111", "positions_angstrom": [[7.208, 1.685, 14.094], [8.555, 1.976, 13.24], [5.498, 1.942, 7.68], [6.204, 6.773, 11.138], [7.731, 1.407, 15.623], [3.889, 7.706, 9.927], [2.601, 6.796, 9.335], [2.557, 5.345, 16.339], [8.62, 5.064, 6.58], [3.021, 6.167, 7.886], [8.171, 9.557, 12.26], [5.93, 2.698, 14.464], [4.785, 7.619, 11.295], [4.463, 2.886, 13.686], [1.656, 6.376, 13.999], [9.3, 8.369, 11.851], [3.092, 7.929, 15.561], [2.45, 4.68, 5.677], [6.457, 4.384, 7.909], [3.416, 8.642, 6.141], [3.221, 0.674, 7.32], [7.958, 5.932, 9.224], [1.993, 8.897, 6.937], [6.089, 3.212, 6.858], [9.176, 7.147, 12.88], [8.752, 9.887, 7.202], [2.376, 6.126, 6.372], [6.188, 8.374, 7.692], [5.011, 3.895, 5.854], [3.755, 1.579, 9.804], [3.306, 1.71, 11.379], [6.667, 9.438, 12.916], [9.232, 0.253, 5.903], [7.346, 7.199, 10.024], [7.931, 8.3, 15.318], [0.744, 7.982, 7.464], [3.233, 3.182, 7.673], [9.786, 8.64, 7.375], [1.219, 7.641, 9.002], [7.53, 5.58, 7.696], [8.826, 3.444, 6.481], [0.48, 1.343, 7.52], [0.002, 1.269, 5.961], [3.533, 9.895, 5.111], [2.336, 5.665, 10.401], [3.462, 3.5, 6.073], [7.404, 2.807, 6.01], [4.726, 8.61, 7.074], [8.807, 0.345, 8.522], [3.287, 2.171, 5.167], [4.547, 9.938, 14.98], [3.953, 1.818, 8.222], [2.878, 0.327, 12.102], [2.821, 0.724, 5.714], [1.504, 10.324, 14.796], [9.991, 2.781, 5.554], [3.954, 4.375, 13.697], [9.069, 2.975, 8.023], [2.134, 6.663, 15.527], [6.768, 6.92, 7.274], [9.789, 1.638, 8.58], [0.836, 6.633, 6.533], [1.818, 1.45, 14.741], [7.237, 9.408, 7.028], [6.45, 0.422, 13.451], [10.213, 1.89, 10.096], [9.244, 9.325, 15.123], [3.229, 7.18, 5.46], [1.272, 0.677, 5.2], [8.744, 7.899, 10.44], [3.333, 1.99, 14.566], [6.469, 8.377, 9.284], [0.656, 6.041, 18.806], [6.133, 8.649, 19.962], [9.067, 2.153, 20.153], [10.166, 5.348, 23.826], [2.108, 5.354, 23.865], [7.676, 3.606, 22.057], [0.343, 3.423, 19.836], [0.96, 0.098, 23.446], [8.94, 8.799, 20.257], [10.203, 3.597, 21.869], [2.11, 8.847, 23.865], [3.568, 5.475, 20.269], [4.91, 5.36, 23.807], [9.654, 0.28, 19.477], [3.541, 8.852, 22.331], [9.773, 5.883, 17.22], [2.434, 3.594, 17.126], [8.029, 5.966, 18.181], [4.912, 1.859, 23.809], [10.011, 0.529, 17.536], [10.202, 7.1, 21.869], [4.951, 7.104, 21.848], [3.766, 1.605, 20.191], [4.63, 2.26, 12.205], [8.794, 5.355, 22.353], [3.519, 8.884, 20.184], [8.793, 1.856, 22.353], [0.961, 7.1, 23.448], [7.679, 7.107, 22.058], [6.201, 0.108, 23.441], [4.91, 8.857, 23.805], [2.528, 0.041, 19.405], [0.962, 3.599, 23.448], [2.422, 0.1, 22.047], [4.95, 3.603, 21.852], [4.331, 3.189, 17.532], [6.97, 8.795, 16.541], [2.557, 9.906, 17.512], [6.203, 3.606, 23.44], [7.644, 0.125, 18.936], [5.037, 0.17, 18.056], [7.35, 5.357, 23.87], [5.873, 5.146, 19.517], [2.425, 3.603, 22.05], [10.166, 8.856, 23.825], [4.381, 9.149, 16.702], [9.1, 5.005, 20.3], [2.112, 1.849, 23.865], [2.294, 3.643, 19.077], [6.203, 7.107, 23.437], [6.161, 2.444, 19.422], [3.751, 7.221, 12.476], [4.724, 7.102, 19.713], [4.392, 3.607, 19.637], [9.703, 8.017, 17.959], [3.542, 1.852, 22.333], [7.353, 1.859, 23.875], [7.675, 0.109, 22.059], [10.138, 5.952, 14.082], [7.35, 8.859, 23.871], [3.541, 5.355, 22.333], [5.91, 0.193, 19.845], [2.422, 7.102, 22.046], [8.793, 8.858, 22.352], [10.328, 3.778, 17.967], [0.994, 1.458, 19.678], [4.864, 7.502, 17.833], [4.949, 0.106, 21.852], [10.17, 1.849, 23.822], [10.201, 0.096, 21.866], [0.063, 7.577, 19.811], [7.595, 4.176, 19.23], [0.215, 4.768, 12.637], [0.5, 9.344, 16.624], [0.89, 9.359, 19.576], [9.885, 0.07, 13.505], [0.14, 9.198, 12.131], [7.566, 8.157, 18.437], [7.767, 3.264, 17.47], [1.373, 2.165, 16.172], [9.894, 4.566, 15.568], [0.062, 2.849, 11.862], [0.622, 1.881, 13.737], [8.609, 6.832, 15.558], [2.504, 5.161, 12.357], [6.158, 1.95, 17.104], [3.292, 9.248, 13.442], [9.511, 2.514, 16.388], [0.655, 7.112, 16.079], [6.894, 8.316, 14.053], [2.193, 2.903, 11.622], [5.366, 9.07, 11.99]]}, "run_times": ["melt and quench of 2 cells with the learned potential PET-MAD, 64 runs (164 atoms): 2,737 to 4,659 s each on 4 vCPUs (AMD EPYC, Intel Xeon).", "r²SCAN relaxation, 128 runs (164 atoms): 130 to 1,307 s each on 16 vCPUs (AMD EPYC, Intel Xeon).", "HSE06 single point, 4 runs (164 atoms): 473 to 563 s each on 16 vCPUs (AMD EPYC)."]}